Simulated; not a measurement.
{"formula": "Sr3YbRhO6", "space_group": "R-3c", "property": "magnetic ground state among collinear orders", "method": {"name": "r²SCAN", "program": "dft", "known_error": "On compounds of Ce, Yb and the actinides in our tests, it told rightly whether a magnet has a net moment or is an antiferromagnet in 29 of 41, and gave moments to 30 of 43 that have no magnetic order."}, "notes": ["The moments are spins alone, and a site's is that within a sphere whose radius is about 0.4 of its atom's shortest bond.", "r²SCAN binds trivalent Yb too weakly, by about 0.6 eV for each Yb atom beyond its usual error, and divalent YbCl₂ by 0.4, in our tests against measurement. It also puts Yb's filled 4f levels too high, which narrows the gap of a compound of divalent Yb or closes it.", "Beside the open 4f shell of trivalent Ce, Eu or Yb, the gap in r²SCAN usually opens at the 4f levels, and was 4 to 8 times too narrow in our tests on five oxides."], "caution": "Some of these results are doubtful; see the notes after them.", "structure": {"cell": {"a": 9.757, "c": 11.245}, "sites": [["Sr", "18e", 0.3692, 0, 0.25], ["Yb", "6a", 0, 0, 0.25], ["Rh", "6b", 0, 0, 0], ["O", "36f", 0.0228, 0.1781, 0.387]], "relaxed_in": "r²SCAN", "starting_structure": "a calculated one from the Materials Project"}, "values": {"magnetic_order": "antiferromagnetic", "kind_of_order_is_decided_in_this_method": true, "net_moment_μB_per_formula_unit": 0.0, "site_moments_μB": {"Yb": [0.84, -0.84]}, "list_of_orders": [{"order": "the ground state's order (spins opposed in all of the Yb–Yb pairs at 5.62 Å, all at 5.94 Å and none at 6.77 Å)", "energy_meV_per_magnetic_atom": -5.3}, {"order": "spins opposed in all of the Yb–Yb pairs at 5.62 Å, 1/3 at 5.94 Å and 2/3 at 6.77 Å", "energy_meV_per_magnetic_atom": -5.3}, {"order": "spins opposed in half of the Yb–Yb pairs at 5.62 Å, half at 5.94 Å and all at 6.77 Å", "energy_meV_per_magnetic_atom": -2.8}, {"order": "spins opposed in half of the Yb–Yb pairs at 5.62 Å, half at 5.94 Å and 1/3 at 6.77 Å", "energy_meV_per_magnetic_atom": -2.6}, {"order": "parallel spins", "energy_meV_per_magnetic_atom": 0}]}, "ground_state": {"method": "r²SCAN", "program": "dft", "energy_above_hull_meV_per_atom": 0}, "notes_on_the_results": {"notes": ["By their coarse meshes of k-points, the list's energies can be several meV off.", "Spins are opposed in all of the Yb–Yb pairs at 5.62 Å and in all at 5.94 Å. The spins form alternating (101) layers, 3.4 Å apart.", "This is the lowest state found from seven collinear starts. The list's distances and energies, per Yb, are from rougher runs with fewer k-points, on the structure relaxed from parallel spins. With the full k-points, and relaxed only where that promised a gain, this state lies 5.3 meV per Yb below parallel spins. Relaxing this order promised next to no gain, so its structure is the one to which the parallel start relaxed. The list leaves out further states, from −0.1 up.", "Its bands and formation energy have no values with spin–orbit coupling, since the further runs for that didn't find the crystal's magnetic state again.", "The sizes of their spin moments in μB with the coupling, and in brackets without it, are: Yb 0.76 (0.85), net 0.00 (1.00) per formula unit."]}}